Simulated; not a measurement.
{"formula": "KNaNdTaO5", "space_group": "P4/nmm", "property": "doping limits", "method": {"name": "r²SCAN supercells of the charged native defects, at one k-point, corrected for their size, and set against HSE06's band edges", "program": "VASP 6.6.1, with our DFT code for the band edges and the permittivity, and pydefect 0.10.1 for the correction", "known_error": "Where two crystals' limits differed by 0.75 eV or more, the one with the lower value had reached the higher measured carrier density in 26 of 26 p-type pairs, mostly against three oxides, and 36 of 47 n-type ones, and in wide gaps the limits can be too hopeful by 0.7 eV or more."}, "notes": ["A limit is the Fermi level at which the first of these native defects costs nothing, and says nothing of whether a dopant dissolves or is shallow.", "The remaining notes are on the crystal's structure and ground state.", "Nd is calculated as trivalent, with its 4f electrons held in the core, so their moment and levels are left out. Its PAW file is pslibrary's, regenerated with an added f projector that was set by agreement with VASP.", "The gap in r²SCAN is usually too narrow, but the 4f levels that are left out, above all Pr's and Tb's, can really lie inside a wide gap, and make the real one narrower still.", "The ground state's values with spin–orbit coupling are our DFT code's without it, plus the changes that VASP finds in r²SCAN, since our DFT code can't add it with our PAW files that hold 4f electrons in the core."], "structure": {"origin_choice": 2, "cell": {"a": 5.742, "c": 8.246}, "sites": [["K", "2a", 0.75, 0.25, 0], ["Na", "2c", 0.25, 0.25, 0.2409], ["Nd", "2b", 0.75, 0.25, 0.5], ["Ta", "2c", 0.25, 0.25, 0.7431], ["O", "2c", 0.25, 0.25, 0.9664], ["O", "8j", 0.0201, 0.0201, 0.6726]], "relaxed_in": "r²SCAN", "starting_structure": "a calculated one from the Materials Project"}, "values": {"host_band_gap_eV": 4.97, "p_type_limit_above_valence_band_eV": 1.12, "n_type_limit_below_conduction_band_eV": 0.0, "growth_for_these_limits": "the best for each doping", "are_only_lower_bounds": true}, "ground_state": {"method": "r²SCAN", "program": "our DFT code", "energy_above_hull_meV_per_atom": 0, "magnetic_order_without_4f_moments": "none"}, "notes_on_the_results": {"notes": ["The limits are from vacancies of K, Na, Nd, Ta and O; the vacancy of a whole TaO₅ ion; interstitial K, Na, Nd, Ta and O; the antisites O on K, O on Na, O on Nd, O on Ta, K on O, Na on O, Nd on O, Nd on K, Nd on Na, Ta on O, Ta on K, Ta on Na, Ta on Nd, K on Nd, Na on Nd, Na on Ta and Nd on Ta. Net charges are in brackets, with any spin. With its electrons paired, each is taken at its usual charges, or, if it has none, at growing charges of both signs, up to one that is too great for it, and beyond 4 only as far as its ions' full charges lead. Unpaired electrons are tried where one of those states has a level for them. A listed state needn't be the defect's stable one anywhere in the gap, and at a high charge may include carriers that the host traps beside it. No molecular ion was calculated as an interstitial. The supercell has 72 atoms, and its images lie 11.5 Å apart. There, at one mean-value k-point, away from Γ, VASP relaxed 149 defect structures with PBEsol, and then, with r²SCAN, each defect's best at each charge that it held. A relaxation stops, often at its first step in the second functional, once it is predicted to gain under 4 meV more in the first or 8 meV in the second, and that gain is counted. One that runs out of steps may have up to 50 meV left. The size correction (after Kumagai and Oba) uses a static permittivity of 11.9 to 12.9 by axis.", "Aligned by the mean electrostatic potential, HSE06's valence-band top lies 0.72 eV below r²SCAN's, and its conduction-band bottom 0.30 eV above r²SCAN's, whose gap is 3.95 eV with the supercell's settings. These values leave out spin–orbit coupling, which hardly changes the ground state's gap. The 4f electrons of Nd are held in the core, so any band edge, level or trapping that they would bring is left out. HSE06 can make a gap this wide too narrow, and both limits too hopeful. In our tests the limits were up to 0.7 eV too hopeful in main-group oxides and nitrides, and the gaps fell shortest in salts, while those of titanates and a tantalate were about right. The chemical potentials are bounded by the crystal's competing phases, calculated in our DFT code with r²SCAN at 0 K, and by O₂ at 1000 K and 1 bar, with free energies from CODATA and the NIST-JANAF tables. Any lower form of its own formula is ignored.", "p-type limit: 1.12 eV, counted from the valence-band top into the gap. With the Fermi level there, Nd on Na (2+) costs nothing. This is in the growth that favours p-type doping most, with chemical potentials, counted from the elements at 0 K, of −1.68 eV for K, −1.85 eV for Na, −7.45 eV for Nd, −10.23 eV for Ta and −1.10 eV for O, in equilibrium with O₂ gas at 1000 K and 1 bar, solid K₃TaO₄ (structure by analogy), solid Na₃TaO₄ (structure by analogy) and solid KNdO₂ from the Materials Project. The limit depends on how stable solid K₃TaO₄ and solid Na₃TaO₄ really are, for which only a predicted structure was used.", "In that growth, with the Fermi level at the valence-band top, the formation energies, in the order in which the donors would pin it, are −2.25 eV for Nd on Na (2+), −2.23 eV for the O vacancy (2+), −2.00 eV for Na on O (3+), −1.76 eV for K on O (3+), −2.69 eV for Nd on O (5+), −2.66 eV for the TaO₅ vacancy (5+), −2.09 eV for Ta on Na (4+), −0.92 eV for Nd on K (2+), −0.90 eV for interstitial Nd (3+), −1.19 eV for the TaO₅ vacancy (4+, spin 1/2), −0.22 eV for interstitial Na (+), 0.89 eV for interstitial Ta (5+), 0.42 eV for Ta on Nd (2+), 0.68 eV for Ta on Na (3+, spin 1/2), 2.20 eV for Ta on O (6+, spin 1/2), 2.26 eV for Ta on K (4+), 0.61 eV for interstitial K (+), 2.67 eV for Nd on O (4+, spin 1/2), 2.90 eV for interstitial Ta (4+, spin 1/2), 2.45 eV for O on Na (2+, spin 1/2), 6.38 eV for Ta on O (5+), 2.59 eV for Na on O (2+, spin 1/2), 4.03 eV for O on Ta (3+), 2.95 eV for K on O (2+, spin 1/2), 4.44 eV for Nd on O (3+), 4.47 eV for Ta on K (3+, spin 1/2), 1.84 eV for Nd on Na (+, spin 1/2), 3.69 eV for O on Ta (2+, spin 1/2), 8.05 eV for Ta on O (4+, spin 1/2), 2.87 eV for Nd on K (+, spin 1/2), 3.26 eV for O on Na (+), 10.66 eV for Ta on O (3+), 4.09 eV for Ta on Nd (+, spin 1/2), 8.78 eV for Nd on O (2+, spin 1/2), 4.77 eV for Na on O (+), 4.90 eV for K on O (+), 5.82 eV for O on Ta (+, spin 1), 13.56 eV for Ta on O (2+, spin 1/2), 12.68 eV for Nd on O (+) and 17.19 eV for Ta on O (+). Where a defect costs more at a greater charge, by these energies it never takes that charge with the Fermi level in the gap. For a lower form of Ta on O (5+) and Ta on O (7+) there is only a rough estimate from PBEsol, by which each would pin the Fermi level later. Nd on Na (2+) has 5 O at 2.24 to 2.28 Å, where Na had 5 O at 2.26 to 2.31 Å.", "n-type limit: 0.00 eV, counted from the conduction-band bottom into the gap. With the Fermi level there, the K vacancy (−) costs nothing. By HSE06's edges that is too near the edge to tell whether n-type doping is hindered. This is in the growth that favours n-type doping most, with chemical potentials, counted from the elements at 0 K, of 0.00 eV for K, 0.00 eV for Na, −1.47 eV for Nd, 0.00 eV for Ta and −5.05 eV for O, in equilibrium with elemental K, elemental Na, elemental Ta and solid Nd₂O₃ from the Materials Project.", "In that growth, with the Fermi level at the conduction-band bottom, the formation energies, in the order in which the acceptors would pin it, are 0.00 eV for the K vacancy (−), 0.03 eV for Na on Nd (2−), 0.12 eV for K on Nd (2−), 0.16 eV for interstitial O (2−), 0.98 eV for O on Na (3−), 0.87 eV for Nd on Ta (2−), 0.46 eV for the Na vacancy (−), 1.72 eV for the Nd vacancy (3−), 2.36 eV for Na on Ta (4−), 3.17 eV for O on Nd (5−), 2.01 eV for O on K (3−), 5.11 eV for the Ta vacancy (5−), 5.44 eV for O on Nd (4−, spin 1/2), 4.09 eV for Na on Ta (3−, spin 1/2), 3.76 eV for O on K (2−, spin 1/2), 3.90 eV for O on Na (2−, spin 1/2), 10.28 eV for O on Ta (5−), 7.33 eV for O on Nd (3−), 7.51 eV for Nd on O (3−), 7.62 eV for Ta on O (3−), 10.70 eV for O on Ta (4−, spin 1/2), 5.85 eV for the Nd vacancy (2−, spin 1/2), 3.33 eV for interstitial O (−, spin 1/2), 7.05 eV for Ta on O (2−, spin 1/2), 3.99 eV for Na on O (−), 12.48 eV for O on Ta (3−), 4.32 eV for Nd on Ta (−, spin 1/2), 4.45 eV for Na on Nd (−, spin 1/2), 4.58 eV for K on Nd (−, spin 1/2), 5.16 eV for K on O (−), 10.42 eV for O on Nd (2−, spin 1/2), 5.84 eV for O on K (−), 6.33 eV for O on Na (−), 7.05 eV for Ta on O (−), 7.10 eV for Nd on O (−), 14.60 eV for O on Ta (2−, spin 1/2), 13.76 eV for O on Nd (−) and 17.35 eV for O on Ta (−, spin 1). Where a defect costs more at a greater charge, by these energies it never takes that charge with the Fermi level in the gap. For a lower form of O on Nd (5−) there is only a rough estimate from PBEsol, by which it would pin the Fermi level later. Around the K vacancy (−), its 12 nearest O (at first 2.88 to 3.38 Å away) move about 0.05 Å outwards, and its 4 nearest Na (at first 3.49 Å away) move about 0.1 Å inwards.", "O on K (+), O on Na (3+), O on Nd (+) and Ta on Nd (3+) are left out, since each doesn't hold that charge here, and takes electrons from the valence band or from distant atoms. O on Ta (7−), O on Ta (6−), K on O (3−), K on O (2−), Na on O (3−), Na on O (2−) and Nd on O (2−) are left out, since each doesn't hold that charge here, and gives electrons to the conduction band or to distant atoms. The Ta vacancy (4−) is left out, since it gave no energy, so a limit may in truth lie deeper in the gap. Whether a defect holds a charge was tested only in PBEsol or r²SCAN, so a state that is left out might be held with the Fermi level between r²SCAN's band edge and HSE06's. The n-type limit lies beyond r²SCAN's own band edge, so such a state could pin the Fermi level sooner. A hole or an electron in a wide orbital that is made of a band's own states is taken to move with that band's edge from r²SCAN to HSE06. The formation energies above include that change, which is 0.72 eV for the Nd vacancy (2−, spin 1/2), 0.59 eV for K on O (−), 0.72 eV for K on Nd (−, spin 1/2), 0.59 eV for Na on O (−) and 0.72 eV for Na on Nd (−, spin 1/2)."]}, "run_times": {"this_property": ["Our DFT code, r²SCAN single point (18 atoms, 36 k-points): 5 s on 4 vCPUs (AMD EPYC).", "Our DFT code, HSE06 single point (18 atoms, 32 k-points): 19 s on 16 vCPUs (AMD EPYC).", "Our DFT code, r²SCAN single point with band energies (18 atoms, 64 k-points, bands at 4 k-points): 15 s on 4 vCPUs (Intel Xeon).", "Our DFT code, r²SCAN DFPT Γ-point phonons, permittivity and Born charges with their ground state (18 atoms, 36 k-points): 2.6 min on 16 vCPUs (AMD EPYC).", "pydefect, finite-size charge corrections, 232 runs: 1 to 4 s each on 4 vCPUs, summing to 9.8 min.", "Its runs, timed or not, include those on the perfect crystal, and any on an element, but not those behind its hull of competing phases."]}}